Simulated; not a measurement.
{"formula": "PdPtGa2", "space_group": "P2_1", "property": "electric field gradients and quadrupole couplings", "method": {"name": "r²SCAN", "program": "our DFT code", "known_error": "These runs use's own PAW data, which differ from the ground state's."}, "notes": ["The gradients are for atoms at rest. Vzz is the tensor's principal value of largest size. A coupling is the size of eQVzz/h, for the isotope's tabulated quadrupole moment Q (Stone, IAEA, INDC(NDS)-0833, 2021). A site's number counts its element's sites in the structure's order.", "Spin–orbit coupling is left out, which can move the gradients at and beside Pt. In our tests it moved some heavy elements' by next to nothing, and Bi's in Bi₂Se₃ by over half.", "We haven't compared a gradient at Pt with measurement, so the known error doesn't cover it."], "caution": "Some of these results are doubtful; see the notes after them.", "structure": {"cell": {"a": 4.911, "b": 4.911, "c": 4.913, "beta": 90.51}, "sites": [["Pd", "2a", 0.1422, 0, 0.1043], ["Pt", "2a", 0.3542, 0.287, 0.6092], ["Ga", "2a", 0.1561, 0.7998, 0.5914], ["Ga", "2a", 0.3417, 0.485, 0.0941]], "relaxed_in": "r²SCAN", "starting_structure": "a guess, made by putting other elements into another crystal's structure, and relaxing or resizing it with learned potentials"}, "values": {"sites": {"Pd": {"Vzz_1e21_V_per_m2": 1.26, "asymmetry": 0.36, "isotope": "105Pd", "quadrupole_coupling_size_MHz": 20.0, "highest_NQR_line_MHz": 5.86}, "Pt": {"Vzz_1e21_V_per_m2": 1.28, "asymmetry": 0.63, "Vzz_axis": "at 29° to its shortest bond (to Ga)"}, "Ga1": {"Vzz_1e21_V_per_m2": -5.02, "asymmetry": 0.33, "isotope": "69Ga", "quadrupole_coupling_size_MHz": 20.7, "highest_NQR_line_MHz": 10.6}, "Ga2": {"Vzz_1e21_V_per_m2": -6.92, "asymmetry": 0.26, "isotope": "69Ga", "quadrupole_coupling_size_MHz": 28.6, "highest_NQR_line_MHz": 14.5}}}, "ground_state": {"method": "r²SCAN", "program": "our DFT code", "energy_above_hull_meV_per_atom": 2, "magnetic_order": "none"}, "notes_on_the_results": {"notes": ["By Löwdin's projections in our DFT code, Pt's d orbitals hold 9.01 electrons, and dxy + dx²−y² − (dxz + dyz)/2 − dz² is +0.02, with z along the axis of Vzz. These counts move charge from anions to cations, so they compare only between sites with like neighbours, and to about 0.03 electron. A positive imbalance makes Vzz more positive, but uneven p orbitals, which aren't counted, often outweigh it.", "The gradient at Pd and Pt is what is left of large parts that cancel. In our repeats of gradients over 0.3 × 10²¹ V/m² that passed our other checks, our DFT code's and VASP's sizes differed by over a quarter at 3 of 36 sites of Pd.", "At Pd, Ga1 and Ga2, a coarser mesh of k-points may change the gradient by up to a quarter, or by 0.04 × 10²¹ V/m² where it is small."]}, "run_times": {"this_property": ["Our DFT code, r²SCAN single point with electric field gradients (8 atoms, 3,380 k-points): 94 s on 16 vCPUs (Intel Xeon).", "Our DFT code, r²SCAN single point with electric field gradients on a coarser k-mesh as a check (8 atoms, 1,458 k-points): 96 s on 4 vCPUs (Intel Xeon).", "Our DFT code, r²SCAN single point (8 atoms, 686 k-points): 23 s on 16 vCPUs (AMD EPYC).", "Together these used 38 vCPU-minutes."]}}